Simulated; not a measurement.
{"formula": "Ag2CdSiSe3S", "space_group": "Cm", "property": "lattice thermal conductivity", "of": {"temperature_K": 600}, "method": {"name": "the phonons' Boltzmann equation with three-phonon, four-phonon and isotope scattering, and wave-like tunnelling between branches, on forces from r²SCAN+rVV10", "program": "The DFT code, phono3py 4.13 and FourPhonon 1.3, with our own scripts for the force constants", "known_error": "In our tests near 300 K, some in PBEsol, crystals that were too anharmonic for this method or had imaginary modes came out at 0.3 to 4 times the measured value."}, "notes": ["Se and S are ordered here on sites with like surroundings, over which a real sample may mix them at random. The conductivity is the ordered model's. Scattering by disorder is left out, so the disordered alloy's may be several times lower, above all where it mixes unlike masses.", "An element's sites are numbered in the order in which the structure lists them.", "Wavevectors q are in the reciprocal axes of the conventional cell.", "The remaining notes are on the crystal's structure and ground state.", "r²SCAN+rVV10 puts Cu's and Ag's filled d levels too high, so such a compound's gap is typically 0.6 to 1.1 eV too narrow, and can close."], "caution": "Some of these results are doubtful; see the notes after them.", "structure": {"cell": {"a": 8.05, "b": 8.149, "c": 7.134, "beta": 123.69}, "sites": [["Ag", "4b", 0, 0.2303, 0], ["Cd", "2a", 0.5122, 0, 0.4839], ["Si", "2a", 1.0114, 0, 0.4836], ["Se", "2a", 0.6703, 0, 0.2408], ["Se", "4b", 0.1157, 0.2221, 0.7178], ["S", "2a", 0.1257, 0, 0.2758]], "relaxed_in": "r²SCAN+rVV10", "starting_structure": "a calculated one from the Open Quantum Materials Database"}, "values": {"conductivity_W_per_m_K": null}, "ground_state": {"method": "r²SCAN+rVV10", "program": "dft", "energy_above_hull_meV_per_atom": 43, "magnetic_order": "none"}, "notes_on_the_results": {"notes": ["The conductivity isn't settled, since in displacements as large as thermal motion's at 600 K the cubic forces are 31.9% of the harmonic ones, and we trust force constants of the lattice at rest only up to 30%. The fitted force constants give no imaginary phonon.", "Its phonons' widths are on average 32.1% of their frequencies, counting none as over 100%, where we trust this perturbation theory only up to 8%. Without four-phonon scattering, whose calculated rates are unsure once they are so high, the mean width would be 15.6%. The solution itself came to 0.35 W/(m K), as a mean over directions. That and the figures below may be far off, and count as no values. In our tests, crystals that were too anharmonic mostly came out at 0.4 to 0.9 times their measured conductivities, but CuI at 4 times. The force constants were fitted to the forces in 178 randomly displaced supercells, with Born charges found by perturbation theory with r²SCAN.", "By direction, the solution came to 0.35 W/(m K) along a, 0.37 along b and 0.33 along c.", "The heat capacity is 1.67 MJ/(m³ K). In displacements as large as classical thermal motion's, the cubic forces are 32% of the harmonic ones. The strongest bonds set that figure, which says little of a loosely held atom. Over all the modes, most of which carry little heat, the phonons' widths are on average 32.1% of their frequencies, and would be 15.6% without four-phonon scattering. Four-phonon collisions make 47% of the scattering of those that carry the heat.", "Half of the heat is carried by phonons below 46 cm⁻¹, and nine tenths below 174, in a spectrum that reaches 501 and whose widest gap runs from 270 to 386. Half is carried by free paths of over 0.49 nm, in modes that hold 2.9% of the heat capacity. Half is carried by phonons that are faster than 1.1 km/s, and half by those that live longer than 0.42 ps. These medians follow whichever modes still carry the heat, so more scattering can raise them.", "By frequency, in steps of 50 cm⁻¹ from zero, the shares of the heat are 52, 33, 3, 5, 0, 0, 0, 2 and 3%, with 3% above 450. By branch, counted from the lowest at each wavevector, the first 6 carry 13, 19, 9, 3, 5 and 7%, and the other 18 together 45%.", "These are the 8 modes with the largest shares of the heat on this mesh of 1,458 wavevectors, each with its number of equivalent wavevectors, its frequency, speed and lifetime, and their joint share: branch 1 at q = (0, 1/9, 0), ×2, 6 cm⁻¹, 1.3 km/s, 20 ps, 2.4%; branch 2 at q = (1/9, 0, 0), ×2, 8 cm⁻¹, 1.7 km/s, 7.6 ps, 2.0%; branch 2 at q = (1/9, 1/9, −1/9), ×4, 14 cm⁻¹, 1.7 km/s, 4.2 ps, 1.8%; branch 3 at q = (0, 0, 1/9), ×2, 21 cm⁻¹, 2.9 km/s, 1.9 ps, 1.5%; branch 2 at q = (1/9, 0, −1/9), ×2, 8 cm⁻¹, 1.4 km/s, 8.2 ps, 1.4%; branch 2 at q = (0, 1/9, 0), ×2, 9 cm⁻¹, 1.9 km/s, 5.0 ps, 1.4%; branch 1 at q = (1/9, 0, −1/9), ×2, 8 cm⁻¹, 1.4 km/s, 7.8 ps, 1.4%; branch 1 at q = (1/9, 1/9, 0), ×4, 10 cm⁻¹, 1.3 km/s, 4.5 ps, 1.2%. The modes nearest Γ also stand for the longer waves that the mesh misses, so their shares, and those of the lowest frequencies, depend on the mesh. The four-phonon rates are sampled at random, so the lifetime and share of a mode that is scattered mostly that way can be far off.", "It would be 23% higher without four-phonon scattering, the same with one isotope of each element, and the same by relaxation times, which treat every collision as resisting the flow. Tunnelling between modes gives 82% of it, or 0.29 W/(m K), which is left out of the shares of the heat above. In grains of 100 nm, whose walls scatter every phonon, it is 0.35 W/(m K), or 100% as much. Of the heat in those grains, tunnelling aside, half is carried below 49 cm⁻¹ and nine tenths below 177, and the lowest three branches carry 40%. With the bulk crystal's tunnelling, the conductivity within such a grain is 0.34 W/(m K) along a, 0.37 along b and 0.33 along c. Tunnelling isn't calculated again for the mean values without four-phonon scattering, with one isotope of each element and in grains, but is held at 0.29 W/(m K).", "By the fitted force constants, the lowest optical mode at Γ is 25 cm⁻¹, with 45% of its kinetic energy on Ag, 28% on Cd and 25% on Se (20% on Se2); and the lowest mode of the waves that double the cell, at q = (1/2, 1/2, 1/2), is 12 cm⁻¹, with 62% of its kinetic energy on Ag, 23% on Se (13% on Se2 and 11% on Se1) and 13% on Cd. Under 40 cm⁻¹ the fit can be off by tens of cm⁻¹, and can hide a weak instability.", "At 600 K its phonons are strongly damped. Heat then also shifts their frequencies, which is left out, and can change the value by a third or more.", "A separate calculation of its harmonic spectrum, by frozen waves, found no imaginary mode at its own wavevectors."]}, "run_times": {"this_property": ["Drawing of randomly displaced supercells: 1 s on 4 vCPUs (AMD EPYC).", "r²SCAN+rVV10 single point, 142 runs: from 8 s (32 atoms, 2×2×2 k-mesh) to 23 s (40 atoms, 12 k-points) on 16 vCPUs (AMD EPYC), summing to 34 min.", "r²SCAN+rVV10 single point, 40 runs (24 atoms): from 17 s (9 k-points) to 26 s (12 k-points) on 4 vCPUs (AMD EPYC), summing to 14 min.", "r²SCAN DFPT permittivity and Born charges with their ground state (8 atoms, 128 k-points, 432-point k-mesh for the density and further k-points of its own for the field's response): 2.3 min on 16 vCPUs (AMD EPYC).", "phono3py and FourPhonon, phonon Boltzmann transport with three-phonon scattering and randomly sampled four-phonon processes, after a fit of force constants to given forces (8 atoms, 1,458 three-phonon q-points): 4.4 min on 16 vCPUs (AMD EPYC).", "Together these used 12 vCPU-hours."]}}